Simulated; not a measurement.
{"subject": "Diffusion of one Rh adatom on Nb(100)", "series": ["Adatoms on Nb(100), in which the adatom changes", "Rh adatoms on metals' bcc (100) faces, in which the substrate's metal changes"], "substrate": "The cell has Nb₉₆ and one adatom, in 13.17 × 13.17 Å at 90°, and is 23.7 Å high. It was cut from the bcc crystal (a = 3.294 Å in r²SCAN+rVV10), and its lowest 32 atoms are held. The clean slab was relaxed in each semilocal method, also from one random shake, which found nothing lower by over 0.02 eV. No other reconstruction was tried, whatever the real face does.", "method": {"r²SCAN+rVV10": "Plane-wave PAW in the DFT code, with a cutoff of 450 eV (the middle of a smooth one), 3 × 3 k-points centred on Γ, Gaussian smearing of 0.15 eV extrapolated to zero, and a dipole correction. Spin is collinear, with a free moment. Each site and saddle is converged to 0.03 eV/Å on DFT's own forces, and each saddle's DFT curvature along its path is negative or nearly zero, unless a doubt says otherwise. Forces had an SCF tolerance of 1e-6 eV an atom, which is looser than the default. Each energy had the default, and the program's search for lower electronic states.", "PBEsol": "Converged in the same way at its own lattice constant (-0.7%), with a cutoff of 420 eV. r²SCAN+rVV10's points didn't give its barriers, so it had a search of its own, from those paths.", "RPBE": "Converged in the same way at its own lattice constant (+1.1%), with a cutoff of 420 eV. r²SCAN+rVV10's points didn't give its barriers, so it had a search of its own, from those paths.", "search": "The learned potential PET-MAD-S v1.6.0, corrected to this case's 41 r²SCAN+rVV10 points, proposed the structures. From 5 unlike places it found 2 sites and traced 2 paths between sites, and 2 exchanges with one surface atom, of which DFT followed the lowest if it came within about 0.6 eV of the hops. Every energy here is DFT's, but which sites a saddle joins, and the stability of each point in other directions, rest on that corrected potential.", "left_out": "The energies have no zero-point or thermal part, and no spin–orbit coupling. The cell is neutral, and the surface has no defects but those named."}, "known_errors": ["Against 87 measured barriers on flat faces, mostly of metals, r²SCAN+rVV10's median error is 26% (0.08 eV), more often too high than too low, which misses our mark of 20%. Between cases that share an adatom or a substrate and differ by over 0.1 eV, it has the right order in 169 of 186 pairs, with a mean error of 47% of the mean difference. The measurements have errors too, and those of different laboratories sometimes differ severalfold. On the 67 that all three have, the median errors are 25% in r²SCAN+rVV10, 26% in PBEsol and 19% in RPBE.", "Against 26 measured adsorption energies of metal atoms, nearly all on metals, r²SCAN+rVV10's median error is 26% (0.53 eV; always guessing the measured median gives 15%), and it binds too strongly in 21. That misses our mark of 10%.", "A harder search from other starts, begun on another potential, was made for 24 random cases of this sort. It changed none of 31 barriers by over 0.03 eV, and 2 more had a value in only one of the searches. Rearranged structures are only met by chance, and it met one over 0.1 eV below the usual search's lowest in 1 of those cases. In one its lowest site was 1.6 eV (20%) higher.", "In 15 random cases on flat metals, two more layers with a finer k-mesh and more vacuum changed barriers by a mean of 0.01 eV (2% of their mean size) and at most 0.03 eV, and adsorption energies by a mean of 0.04 eV (1% or less of their mean size) and at most 0.14 eV. In 1 case the larger cell gave no barrier. In one more the two cells' lowest sites were unlike structures, 2.8 eV apart.", "In 11 random cases on flat metals, a wider cell changed barriers by a mean of 0.01 eV (3% of their mean size) and at most 0.07 eV, and adsorption energies by a mean of 0.04 eV (1% of their mean size) and at most 0.11 eV. In one more the two cells' lowest sites were unlike structures, 1.1 eV apart."], "meanings": "An adsorption energy is from the clean slab and the free atom, and is negative where the atom binds. A barrier for hopping is the highest saddle on the lowest route that was found from the adatom's lowest site to a copy of it, less that site's energy. A structure counts as rearranged, and not as a site, if an atom of the slab has left its place, or if the adatom lies over 2 Å below where it would touch the slab from above (by covalent radii). In an exchange the adatom takes a surface atom's place, and that atom becomes the adatom. Its barrier also counts from the lowest site.", "doubts": ["Some of these results are doubtful; see the notes after them."], "energies_eV": {"barrier for hopping, in the easiest direction": {"r²SCAN+rVV10": 1.367, "PBEsol": 1.362, "RPBE": 1.418}, "barrier for exchange with a surface atom": {"r²SCAN+rVV10": 1.527, "PBEsol": 1.451, "RPBE": 1.565}, "adsorption energy": {"r²SCAN+rVV10": -6.978, "PBEsol": -7.799, "RPBE": -6.352}}, "agreement_between_methods": ["The barrier for hopping spans 0.056 eV among these 3 methods, or 4% of their mean size.", "The adsorption energy spans 1.447 eV among these 3 methods, or 21% of their mean size.", "Of the easiest hop and exchange, the easiest hop is lower in r²SCAN+rVV10, PBEsol and RPBE.", "They agree on the sign of each energy that more than one of them gives."], "rates_per_second": {"about": "At 25, 100, 250 and 400 °C, for crossing one copy of that saddle from the site that its barrier counts from, by transition-state theory with no tunnelling or recrossing. Every method takes r²SCAN+rVV10's prefactors, which treat the adatom alone, on a held slab, as a quantum harmonic oscillator. The prefactors haven't been checked against measurements, and an error of 0.1 eV in a barrier changes a rate 49-fold at 25 °C and 5.6-fold at 400 °C.", "hopping, in the easiest direction": {"prefactor": "2.6e12, 2.6e12, 2.6e12, 2.6e12 (from vibrations of 3.1, 3.1 and 5.1 THz at the site, and 4.0 and 4.7 THz across the saddle)", "r²SCAN+rVV10": "2.1e-11, 9.1e-7, 1.8e-1, 1.5e2", "PBEsol": "2.5e-11, 1.1e-6, 2.0e-1, 1.7e2", "RPBE": "2.8e-12, 1.9e-7, 5.7e-2, 6.4e1", "fastest_over_slowest": "8.8, 5.7, 3.5, 2.6"}, "exchange with a surface atom": {"prefactor": "2.6e12, 2.6e12, 2.6e12, 2.6e12 (assumed to be that for hopping in the easiest direction, so these rates may be tenfold off or more)", "r²SCAN+rVV10": "4.1e-14, 6.3e-9, 5.1e-3, 9.7e0", "PBEsol": "7.9e-13, 6.7e-8, 2.8e-2, 3.6e1", "RPBE": "9.3e-15, 1.9e-9, 2.2e-3, 5.0e0", "fastest_over_slowest": "85, 35, 13, 7.1"}}, "routes_in_r²SCAN+rVV10": {"barrier for hopping, in the easiest direction": "Routes of this height span the whole plane. On the corrected potential one of them has 2 moves, of 1.7 and 1.8 Å, and advances by (3.3, 0.0) Å.", "barrier for exchange with a surface atom": "On the corrected potential the Nb atom that is pushed out ends 4.3 Å from where the adatom was."}, "sites_and_saddles_in_r²SCAN+rVV10": {"lowest site": {"place": "a fourfold hollow", "nearest_neighbours_A": "4 Nb at 2.61, 1 Nb at 2.99", "height_over_the_clean_slab's_outermost_atom_A": 1.46, "most_displaced_atom_of_the_slab": "Nb, by 0.13 Å", "adatom's_Bader_charge_e": -1.13, "adatom's_Hirshfeld_moment_muB": 0.0, "change_in_the_work_function_eV": 0.06, "atoms_around_the_adatom_A": "Rh 0.00 0.00 0.00; Nb -1.57 1.57 -1.37; Nb 1.57 1.57 -1.37; Nb 1.57 -1.57 -1.37; Nb -1.57 -1.57 -1.37; Nb 0.00 0.00 -2.99"}, "saddle of the hop": {"energy_over_the_lowest_site_eV": 1.367, "place": "0.6 Å from a bridge", "nearest_neighbours_A": "2 Nb at 2.39, 1 Nb at 2.61", "height_over_the_clean_slab's_outermost_atom_A": 0.95, "most_displaced_atom_of_the_slab": "Nb, by 0.65 Å", "adatom's_Bader_charge_e": -1.19, "adatom's_Hirshfeld_moment_muB": 0.0, "change_in_the_work_function_eV": 0.22, "adatom's_rough_share_of_the_motion_along_the_path": 0.76, "atoms_around_the_adatom_A": "Rh 0.00 0.00 0.00; Nb -0.54 -2.23 -0.68; Nb -0.54 2.23 -0.68; Nb 1.04 0.00 -2.39; Nb -2.10 0.00 -2.19; Nb 2.56 1.62 -0.91; Nb 2.56 -1.62 -0.91"}, "saddle of the exchange": {"energy_over_the_lowest_site_eV": 1.527, "nearest_neighbours_A": "1 Nb at 2.50, 1 Nb at 2.54, 2 Nb at 2.70, 2 Nb at 2.85", "height_over_the_clean_slab's_outermost_atom_A": 0.28, "most_displaced_atom_of_the_slab": "Nb, by 1.92 Å, with its neighbours 1 Rh at 2.54, 1 Nb at 2.60, 2 Nb at 2.67, 1 Nb at 2.91 Å", "adatom's_Bader_charge_e": -1.29, "adatom's_Hirshfeld_moment_muB": 0.0, "change_in_the_work_function_eV": 0.12, "adatom's_rough_share_of_the_motion_along_the_path": 0.53, "atoms_around_the_adatom_A": "Rh 0.00 0.00 0.00; Nb 1.16 1.16 -1.89; Nb -1.74 -1.74 0.65; Nb 2.65 -0.48 -0.20; Nb -0.48 2.65 -0.20; Nb 0.97 -2.14 -1.61; Nb -2.14 0.97 -1.61; Nb -0.55 -0.55 -3.42; Nb -2.24 -2.24 -1.86; Nb 2.67 2.67 -0.27; Nb -0.63 -4.04 -0.14; Nb -4.04 -0.63 -0.14"}, "end of the exchange": {"nearest_neighbours_A": "1 Nb at 2.46, 1 Nb at 2.67, 2 Nb at 2.68, 1 Nb at 2.79", "height_over_the_clean_slab's_outermost_atom_A": -0.08, "most_displaced_atom_of_the_slab": "Nb, by 2.50 Å, with its neighbours 1 Rh at 2.46, 2 Nb at 2.60, 1 Nb at 2.78, 1 Nb at 3.05 Å", "place": "in the place of the atom that it pushed out", "adatom's_Bader_charge_e": -1.26, "adatom's_Hirshfeld_moment_muB": 0.0, "change_in_the_work_function_eV": -0.06, "atoms_around_the_adatom_A": "Rh 0.00 0.00 0.00; Nb -1.35 -1.35 1.56; Nb -1.58 -1.58 -1.47; Nb 1.71 -1.55 -1.36; Nb -1.55 1.71 -1.36; Nb 1.73 1.73 -1.35; Nb 0.08 0.08 -3.07; Nb -3.14 0.00 0.24; Nb 0.00 -3.14 0.24; Nb 0.08 3.31 0.11; Nb 3.31 0.08 0.11"}, "other site 1": {"energy_over_the_lowest_site_eV": 1.346, "place": "a bridge", "nearest_neighbours_A": "2 Nb at 2.37, 1 Nb at 2.70, 1 Nb at 2.72", "height_over_the_clean_slab's_outermost_atom_A": 0.9, "most_displaced_atom_of_the_slab": "Nb, by 0.69 Å", "adatom's_Bader_charge_e": -1.18, "adatom's_Hirshfeld_moment_muB": 0.0, "change_in_the_work_function_eV": 0.24, "atoms_around_the_adatom_A": "Rh 0.00 0.00 0.00; Nb -2.28 -0.02 -0.63; Nb 2.28 -0.02 -0.63; Nb 0.00 1.54 -2.22; Nb 0.00 -1.59 -2.20; Nb -1.65 3.12 -0.87; Nb 1.65 3.12 -0.87; Nb 1.65 -3.18 -0.87; Nb -1.65 -3.18 -0.87"}}, "in_the_other_searches": {"PBEsol": {"lowest site": {"place": "a fourfold hollow", "nearest_neighbours_A": "4 Nb at 2.60, 1 Nb at 2.96", "size_of_the_adatom's_moment_muB": 0.0}, "saddle of the easiest hop": {"place": "a bridge", "nearest_neighbours_A": "2 Nb at 2.36, 2 Nb at 2.69", "size_of_the_adatom's_moment_muB": 0.0}}, "RPBE": {"lowest site": {"place": "a fourfold hollow", "nearest_neighbours_A": "4 Nb at 2.65, 1 Nb at 3.03", "size_of_the_adatom's_moment_muB": 0.0}, "saddle of the easiest hop": {"place": "a bridge", "nearest_neighbours_A": "2 Nb at 2.40, 2 Nb at 2.77", "size_of_the_adatom's_moment_muB": 0.0}}}, "clean_surface": {"work_function_eV": {"r²SCAN+rVV10": 3.64, "PBEsol": 3.66, "RPBE": 3.39}, "top_layer's_d_band_centre_from_the_Fermi_level_eV": {"r²SCAN+rVV10": {"Nb": 0.66}}}, "free_atom": {"moment_muB": {"r²SCAN+rVV10": 3.0, "PBEsol": 3.0, "RPBE": 3.0}}, "notes_on_the_results": {"doubts": ["For the other site 1, the program warned in r²SCAN+rVV10 that it couldn't confirm the electronic state as the lowest."]}, "run_times": ["r²SCAN+rVV10 relaxation of a bulk metal in the DFT code (1 atoms): 10 s on 8 vCPUs (AMD EPYC).", "r²SCAN+rVV10 relaxation of a clean slab (96 atoms): 1,505 s on 16 vCPUs (AMD EPYC).", "search for sites and paths on the learned potential PET-MAD-S v1.6.0 (97 atoms): 562 s on 8 vCPUs (AMD EPYC).", "r²SCAN+rVV10 single points that steer the search in the DFT code, 6 runs (97 atoms): 14 to 35 s each on one H100.", "search for sites and paths on the learned potential PET-MAD-S v1.6.0, corrected to the DFT points so far, 21 runs (97 atoms): 120 to 444 s each on 8 vCPUs (AMD EPYC, Intel Xeon).", "r²SCAN+rVV10 points that settle a minimum, and its search for lower states, in the DFT code, 4 runs (97 atoms): 105 to 340 s each on one H100.", "r²SCAN+rVV10 points that settle a saddle, and its search for lower states, in the DFT code, 2 runs (97 atoms): 127 to 364 s each on one H100.", "r²SCAN+rVV10 single point of a clean slab, with the search for lower states, in the DFT code (96 atoms): 2,869 s on 16 vCPUs (Intel Xeon).", "r²SCAN+rVV10 states of a free atom in the DFT code (1 atoms): 35 s on 8 vCPUs (AMD EPYC).", "r²SCAN+rVV10 single points for the adatom's vibrations in the DFT code, 2 runs (97 atoms): 28 to 54 s each on one H100.", "PBEsol relaxation of a bulk metal in the DFT code (1 atoms): 8 s on 8 vCPUs (AMD EPYC).", "PBEsol relaxation of a clean slab, 2 runs (96 atoms): 76 to 498 s each on 16 vCPUs (Intel Xeon).", "PBEsol single point of a clean slab, with the search for lower states, in the DFT code (96 atoms): 527 s on 16 vCPUs (Intel Xeon).", "PBEsol states of a free atom in the DFT code (1 atoms): 15 s on 8 vCPUs (AMD EPYC).", "PBEsol points that settle a minimum, and its search for lower states, in the DFT code, 3 runs (97 atoms): 41 to 78 s each on one H100.", "PBEsol points that settle a saddle, and its search for lower states, in the DFT code, 6 runs (97 atoms): 49 to 110 s each on one H100.", "PBEsol single points that steer the search in the DFT code (97 atoms): 20 s on one H100.", "RPBE relaxation of a bulk metal in the DFT code (1 atoms): 8 s on 8 vCPUs (AMD EPYC).", "RPBE relaxation of a clean slab, 2 runs (96 atoms): 34 to 669 s each on 16 vCPUs (AMD EPYC).", "RPBE single point of a clean slab, with the search for lower states, in the DFT code (96 atoms): 440 s on 16 vCPUs (AMD EPYC).", "RPBE states of a free atom in the DFT code (1 atoms): 13 s on 8 vCPUs (AMD EPYC).", "RPBE points that settle a minimum, and its search for lower states, in the DFT code, 2 runs (97 atoms): 56 to 72 s each on one H100.", "RPBE points that settle a saddle, and its search for lower states, in the DFT code, 5 runs (97 atoms): 51 to 62 s each on one H100.", "RPBE single points that steer the search in the DFT code, 2 runs (97 atoms): 21 to 30 s each on one H100."]}